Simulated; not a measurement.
{"formula": "Hg2In2ClF", "space_group": "Pmc2_1", "property": "relaxed structure and formation energy", "method": {"name": "r²SCAN+rVV10", "program": "our DFT code"}, "notes": ["The values with spin–orbit coupling rest on a further run, with no atom moved. All the others leave it out. In our tests on six compounds, our DFT code and VASP differed by 0.01 eV per atom on average in the coupling's effect on the formation energy.", "The hull is built from a list of measured and predicted phases of these elements, in the same method. Most of those were relaxed by a learned potential and then loosely by DFT, which in a few left the potential's cell as it was.", "The states at the Fermi level are averaged over about 0.1 eV.", "A label such as Hg1 counts that element's sites, in the structure's order.", "Our list of phases has no other structure of this formula, so none was compared."], "values": {"formation_energy_eV_per_atom": -0.926, "energy_above_hull_meV_per_atom": 51, "cohesive_energy_eV_per_atom": 2.42, "band_gap_eV": 0.0, "states_at_fermi_level_per_eV_per_atom": 0.08, "unenhanced_sommerfeld_coefficient_mJ_per_K2_per_mol_of_atoms": 0.18, "density_g_per_cm3": 7.98, "volume_Å3_per_atom": 23.75, "magnetic_order": "none", "formation_energy_with_spin_orbit_eV_per_atom": -0.913, "band_gap_with_spin_orbit_eV": 0.0, "states_at_fermi_level_with_spin_orbit_per_eV_per_atom": 0.09, "dimensions_of_bonding": 3, "is_polar": true, "nearest_neighbours_Å": {"In–F": 2.37, "In–Cl": 2.86, "Hg–In": 3.07, "Hg–Hg": 3.17}, "neighbours": {"Hg1": "4 In (1 at 3.07, 2 at 3.22 and 1 at 3.48 Å) and 4 Hg (2 at 3.17 and 2 at 3.24 Å)", "Hg2": "4 Hg (2 at 3.17 and 2 at 3.24 Å) and 3 In (2 at 3.25 and 1 at 3.61 Å)", "In1": "2 F at 2.37 Å (111° apart), 1 Cl at 2.86 Å and 4 Hg (1 at 3.07, 2 at 3.25 and 1 at 3.48 Å)", "In2": "1 F at 2.40 Å, 4 Cl (2 at 2.90 and 2 at 3.06 Å) and 3 Hg (2 at 3.22 and 1 at 3.61 Å) [1 more F at 3.09 Å]", "Cl": "5 In (1 at 2.86, 2 at 2.90 and 2 at 3.06 Å) [distorted ClIn₅ square pyramid]", "F": "3 In (2 at 2.37 and 1 at 2.40 Å)"}, "shortest_distances_of_other_pairs_Å": {"In–In": 3.9}, "lowest_mixture_of_other_formulas": [{"formula": "In7Cl9", "space_group": "Pa-3", "share_of_atoms": 0.296, "formation_energy_eV_per_atom": -1.137, "structure_is_from": "the Materials Project"}, {"formula": "HgIn", "space_group": "R-3m", "share_of_atoms": 0.27, "formation_energy_eV_per_atom": -0.027, "structure_is_from": "the Materials Project"}, {"formula": "InF3", "space_group": "Pnma", "share_of_atoms": 0.222, "formation_energy_eV_per_atom": -2.841, "structure_is_by_analogy": true}, {"formula": "Hg15In", "space_group": "P4/mmm", "share_of_atoms": 0.212, "formation_energy_eV_per_atom": -0.006, "structure_is_by_analogy": true}], "energy_above_that_mixture_meV_per_atom": 51}, "structure": {"cell": {"a": 3.9, "b": 9.446, "c": 7.737}, "sites": [["Hg", "2a", 0, 0.1389, 0], ["Hg", "2b", 0.5, 0.0907, 0.3173], ["In", "2a", 0, 0.2176, 0.6157], ["In", "2b", 0.5, 0.4063, 0.0542], ["Cl", "2a", 0, 0.4343, 0.3568], ["F", "2b", 0.5, 0.3551, 0.6602]], "relaxed_in": "r²SCAN+rVV10", "before_relaxation": {"source": "a calculated one from the Alexandria database", "space_group": "Pmc2_1", "cell": {"a": 4.092, "b": 9.845, "c": 8.388}, "sites": [["Hg", "2a", 0, 0.1463, 0], ["Hg", "2b", 0.5, 0.085, 0.3164], ["In", "2a", 0, 0.2231, 0.6177], ["In", "2b", 0.5, 0.4195, 0.0996], ["Cl", "2a", 0, 0.4357, 0.3804], ["F", "2b", 0.5, 0.3471, 0.6722]]}}, "notes_on_the_results": {"notes": ["DFT reaches this structure both by itself and after a learned potential has taken the relaxation's first steps. No distortion of lower symmetry was looked for, except any that an order of spins or orbitals brings, so the crystal may be unstable against one.", "Through its 1 Cl and 2 F, In1 shares edges with 2 In, and corners with 4 In (In–F/Cl–In 111 to 118°). Through its 4 Cl and 1 F, In2 shares edges with 6 In, and corners with 6 In (In–Cl–In 118 to 151°). That count leaves out Hg.", "The formation energy is relative to solid Hg, fcc In, Cl₂ molecules and F₂ molecules.", "The InF₃ in the mixture lies 9 meV per atom below a measured form, which is in space group R-3c (COD 1535574).", "No lower state came from starting with parallel spins.", "Its electrons could fill whole bands, but these overlap the next by at least 0.73 eV."], "on_the_method": {"known_error": "On compounds with a large volume per atom in our tests, it missed measured formation enthalpies by 0.06 eV per atom and volumes by 1.7% on average. Its competing phases and elements may have used any of our builds. Put on one zero, their energies agreed within 0.13 meV per atom in nine of ten, but about one magnetic run in fifty ended in another state."}}, "run_times": {"relaxation_and_ground_state": ["The learned potential PET-MAD, first guess at the structure, which DFT may not use (12 atoms): 12 s on 4 vCPUs (AMD EPYC).", "Our DFT code, r²SCAN+rVV10 single point, 3 runs (12 atoms): from 26 s (120 k-points, light settings) to 38 s (36 k-points, spin-polarised) on 4 vCPUs (Intel Xeon), summing to 99 s.", "Our DFT code, r²SCAN+rVV10 single point, 2 runs (12 atoms, 120 k-points, spin-polarised, light settings): 13 to 18 s each on 16 vCPUs.", "Our DFT code, r²SCAN+rVV10 relaxation, 4 runs (12 atoms): from 22 s (60 k-points, 7 steps) to 54 s (300 k-points, 6 steps) on 16 vCPUs (Intel Xeon), summing to 2.3 min.", "Our DFT code, r²SCAN+rVV10 single point with band energies (12 atoms, 168 k-points, bands at 158 k-points): 45 s on 16 vCPUs (Intel Xeon).", "Our DFT code, r²SCAN+rVV10 single point with density of states (12 atoms, 72 k-points, 576-point k-mesh for the density of states): 32 s on 16 vCPUs (Intel Xeon).", "Our DFT code, r²SCAN+rVV10+SOC single point with density of states (12 atoms, 72 k-points, 576-point k-mesh for the density of states): 75 s on 16 vCPUs (Intel Xeon).", "Together these used 93 vCPU-minutes."]}}